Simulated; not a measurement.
{"formula": "TaNi9As2", "space_group": "P4/mmm", "property": "magnetic moments under pressure", "method": {"name": "r²SCAN, from cells of slightly less and more volume with the shape and atoms relaxed, at 0 K", "program": "dft", "known_error": "In our tests of r²SCAN on three strongly magnetic metals, the net moment's fall with pressure was within 12% of the measured one in two of them, but three times too small in YFe₂, and in 29 crystals whose d ln m/d ln V was 1 or more, another meta-GGA found no magnetic order in half, and typically differed by a factor of two in the rest."}, "notes": ["The values leave out spin–orbit coupling."], "caution": "The crystal's structure or ground state is in some doubt; see the notes after the results.", "values": {"log_moment_slope_with_log_volume": 1.85, "hydrostatic_bulk_modulus_GPa": 205}, "structure": {"cell": {"a": 3.575, "c": 10.835}, "sites": [["Ta", "1a", 0, 0, 0], ["Ni", "1c", 0.5, 0.5, 0], ["Ni", "2e", 0, 0.5, 0.5], ["Ni", "2h", 0.5, 0.5, 0.3343], ["Ni", "4i", 0, 0.5, 0.1677], ["As", "2g", 0, 0, 0.338]], "relaxed_in": "r²SCAN", "starting_structure": "a calculated one from the Alexandria database"}, "ground_state": {"method": "r²SCAN", "program": "dft", "energy_above_hull_meV_per_atom": 58, "magnetic_order": "ferromagnetic", "kind_of_order_is_decided_in_this_method": false}, "notes_on_the_results": {"notes": ["With 2% less and more volume (steps of 0.02 in ln V), and the shape and atoms relaxed, in the same magnetic order, the pressure changes by +4.31 and −3.91 GPa, which is a bulk modulus of 205 GPa. Each 1% of volume changes a by 0.31% and c by 0.37%.", "The integral of the spin density's size, which is 0.19 μB per atom, changes by −3.71% when squeezed and by +3.67% when stretched, so d ln m/d ln V is 1.85. The net moment changes by −0.063 and +0.062 μB per formula unit.", "The remaining notes are on the crystal's structure and ground state.", "The magnetic order is undecided, since the lowest states are too close to rank with confidence. DFT often gives a metal weak moments that the real one lacks, so this one's may not be real."]}, "run_times": {"this_property": ["r²SCAN relaxation in a fixed cell, 7 runs (12 atoms, 588 k-points, spin-polarised): from 31 s (2 steps) to 61 s (3 steps) on 16 vCPUs (Intel Xeon), summing to 5.2 min."]}}